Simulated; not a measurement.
{"formula": "LaCuAgSn2", "space_group": "I-4m2", "property": "Mössbauer parameters", "of": {"nucleus": "119Sn"}, "method": {"name": "r²SCAN", "program": "dft", "known_error": "In our tests its isomer shifts missed 27 measured ones by 0.12 mm/s on average, and its splittings were typically a quarter off, and too large for tin(II)."}, "notes": ["The parameters are for atoms at rest. Velocities are for the γ ray of 23.87 keV. The splitting has the sign of eQVzz, for the excited level's tabulated quadrupole moment Q of −132 mb (Stone, IAEA, INDC(NDS)-0833, 2021).", "The isomer shift is against CaSnO₃ or SnO₂, from the density at the nucleus by a straight line that is fitted to the measured shifts of 27 sites. How well it ranks similar crystals hasn't been tested.", "Spin–orbit coupling is left out, which can move the gradients at and beside Sn. In our tests it moved some heavy elements' by next to nothing, and Bi's in Bi₂Se₃ by over half."], "structure": {"cell": {"a": 4.523, "c": 11.385}, "sites": [["La", "2a", 0, 0, 0], ["Cu", "2c", 0, 0.5, 0.25], ["Ag", "2d", 0, 0.5, 0.75], ["Sn", "4e", 0, 0, 0.377]], "relaxed_in": "r²SCAN", "starting_structure": "a calculated one from the Alexandria database"}, "values": {"sites": {"Sn": {"isomer_shift_mm_per_s": 1.77, "quadrupole_splitting_mm_per_s": -0.82, "Vzz_1e21_V_per_m2": 9.86, "asymmetry": 0.0, "Vzz_axis": "along c (towards a neighbouring Sn)"}}}, "ground_state": {"method": "r²SCAN", "program": "dft", "energy_above_hull_meV_per_atom": 39, "magnetic_order": "none"}, "notes_on_the_results": {"notes": ["By Löwdin's projections, Sn's valence shell holds 1.43 s and 3.20 p electrons, of which the p orbital along the axis of Vzz holds 0.93 electrons, and the two across it 1.13 each on average. These counts move charge from anions to cations, so they compare only between sites with like neighbours, and to about 0.03 electron. In our tests an imbalance of under 0.2 electron followed the gradient poorly. In a few test crystals an s electron was worth about +3.6 mm/s of shift, and a p electron −0.4."]}, "run_times": {"this_property": ["r²SCAN single point with electric field gradients (5 atoms, 3,888 k-points): 25 s on 16 vCPUs (AMD EPYC).", "r²SCAN single point with electric field gradients (5 atoms, 1,600 k-points): 27 s on 4 vCPUs (AMD EPYC).", "r²SCAN single point (5 atoms, 864 k-points): 22 s on 4 vCPUs (AMD EPYC).", "Together these used 9.9 vCPU-minutes."]}}